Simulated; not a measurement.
{"formula": "YV2Ga4", "space_group": "I4/mmm", "property": "orbital make-up of the electronic states", "method": {"name": "r²SCAN, with Löwdin's projections of the states", "program": "our DFT code", "known_error": "In our tests on 61 crystals, our DFT code and VASP agreed within 0.05 eV on a centre and 1 point on a share nine times in ten, but another choice of orbitals often changes a share by 10 to 60% of itself, and typically moves a centre by 0.1 eV, or by 0.3 for an early metal's d and 0.7 for a metal's p."}, "notes": ["Our DFT code projects the states on free atoms' orbitals, made orthogonal by Löwdin's method, and our own script averages over energy, so counts and shares are approximate.", "A shell's centre is the mean energy of the middle 80% of its filled states, over all its element's atoms, and its marks are the means around their 10% and 90% points. Its count includes its share of the bonds, so a formally empty shell has one too.", "Energies are from the Fermi level, and states are counted down to −17 eV. A shell may have gaps between its marks, so its centre is a mean and needn't be a level. Weight in a distant band can pull a mark far out, and the centre too.", "Densities of states are of both spins, and are converged to about 5%, except beside narrow peaks and in dips. Those at the Fermi level are averaged over about 0.1 eV, so beside a steep edge they take in its tail.", "The rest of the states lies in shells that aren't named, such as most elements' outer s, or in no orbital, as between the atoms. Most metals' empty p shells aren't projected on, so their neighbours' counts and shares take in part of that weight.", "The d shell of Y is wide enough to take in part of the neighbours' states, so its weight in the filled states and at the Fermi level can be too high.", "The remaining notes are on the crystal's structure and ground state.", "r²SCAN can give a metal moments that are too large, or that the real one lacks, and can choose the wrong order."], "structure": {"cell": {"a": 6.612, "c": 5.31}, "sites": [["Y", "2a", 0, 0, 0], ["V", "4d", 0, 0.5, 0.25], ["Ga", "8h", 0.3043, 0.3043, 0]], "relaxed_in": "r²SCAN", "starting_structure": "a calculated one, made by putting other elements into a structure from the Materials Project or the Crystallography Open Database and relaxing it with the learned potential PET-OMat"}, "values": {"filled_shells": {"Y 4d": {"electrons_per_atom": 2.3, "centre_eV": -2.7, "lower_mark_eV": -7.4, "upper_mark_eV": -0.4}, "V 3d": {"electrons_per_atom": 3.9, "centre_eV": -1.59, "lower_mark_eV": -3.9, "upper_mark_eV": -0.6}, "Ga 4s": {"electrons_per_atom": 1.0, "centre_eV": -7.07, "lower_mark_eV": -9.8, "upper_mark_eV": -3.1}, "Ga 4p": {"electrons_per_atom": 2.3, "centre_eV": -3.41, "lower_mark_eV": -7.9, "upper_mark_eV": -1.0}}, "states_at_the_fermi_level_per_eV_per_atom": 0.51, "mean_states_per_eV_per_atom_in_ranges_from_the_fermi_level": {"−1.5 to 0 eV": 0.7, "−0.3 to 0 eV": 0.44, "0 to 0.3 eV": 0.37, "0 to 1.5 eV": 0.54}, "shares_at_the_fermi_level_percent": {"V 3d": 44, "Y 4d": 26, "Ga 4p": 24, "Ga 4s": 3, "the rest": 4}, "states_at_the_fermi_level_per_eV_per_atom_of_its_element": {"Y 4d": 0.91, "V 3d": 0.78, "Ga 4s": 0.025, "Ga 4p": 0.21}}, "ground_state": {"method": "r²SCAN", "program": "our DFT code", "energy_above_hull_meV_per_atom": 0, "magnetic_order": "antiferromagnetic"}, "notes_on_the_results": {"notes": ["Within 1.5 eV of the Fermi level the density of states, per eV and atom and averaged over about 0.1 eV, is highest (1.20) at −1.35 eV. It stays above half of that from −1.63 to −0.83 eV, which reaches beyond those 1.5 eV. Within 1.5 eV of the Fermi level it is lowest (0.20) at +0.35 eV."]}, "run_times": {"this_property": ["Our DFT code, r²SCAN single point with density of states (14 atoms, 252 k-points, 1,300-point k-mesh for the density of states, spin-polarised): 37 s on 16 vCPUs (AMD EPYC)."]}}